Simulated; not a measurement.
{"series": "Wet etching by HF, with 4 further water molecules: Si–SiH₃, with H or OH on the centre", "what_changes": "the number of OH groups on the centre", "about": "These values are gathered from the members' own records, and the series may have further members that aren't given here. A pair of members is compared in the methods that have both. The methods disagree on it if two put it in opposite orders, each by more than any stated margin, and it's otherwise too close to tell if one is within that margin. Signs are counted likewise. A percentage is null where the mean size is within the margin. Agreement between methods doesn't show that they're right.", "quantities": [{"quantity": "the free-energy barrier at 25 °C, in kJ/mol, as the largest rise from the separate reactants, their complex or an intermediate", "methods_and_checks": ["Each cluster is a free molecule, whose name gives the bond that breaks after a dash, or as atoms 1 and 2 of its SMILES, and one step's rate isn't a film's etch rate. The functionals' values are def2-TZVPD single points by PySCF 2.15.1, in SMD water unless another continuum is named, on B3LYP-D4's structures, which a learned potential proposed, and with B3LYP-D4's vibrations. Any CCSD(T) is Psi4 1.11's DLPNO, with MP2's correction to the basis limit and ωB97M-V's solvation. The separate reactants are the cluster alone, and the etchant with its waters, each at 1 mol/L but for water, which is pure. Every method's barrier is along the path whose top is the lowest found by ωB97M-V, though it may start from a minimum beside that path, and every method's highest free energy is on that same path, which needn't be the lowest by the other methods. These calculations missed their check against measurements. ωB97M-V's barriers are 13 kJ/mol (17%) off on average for molecules in water, and order 49 of 53 clearly different pairs rightly, but its differences are about as far off as the measured ones are large. Against films' etch rates it's 27 kJ/mol (30%) off for Si, Ge and their compounds, and 44 (54%) too low for metals' oxides. It orders only 24 of 35 clear pairs of films rightly, and wrongly makes nitride faster than silica in dilute HF, and Ge slower than Si in H₂O₂."], "members": [{"member": "SiH₃–SiH₃", "note": "Associative. Its record lists a doubt.", "ωB97M-V": 97.9, "PBE0-D3(BJ)": 104.4, "r²SCAN-D4": 97.7, "LC-ωPBE-D3(BJ)": 113.3, "CCSD(T)": 109.3, "ωB97M-V in C-PCM": 106.7}, {"member": "Si(OH)₃–SiH₃", "note": "Associative.", "ωB97M-V": 66.0, "PBE0-D3(BJ)": 67.4, "r²SCAN-D4": 63.6, "LC-ωPBE-D3(BJ)": 86.3, "CCSD(T)": 76.7, "ωB97M-V in C-PCM": 73.4}], "agreement": {"margin": 4.0, "all methods": {"on_each_member's_sign": {"agree": 2, "disagree": 0}, "on_each_pair's_order": {"agree": 1, "disagree": 0}}, "PBE0-D3(BJ) against ωB97M-V": {"on_each_member's_sign": {"agree": 2, "disagree": 0}, "on_each_pair's_order": {"agree": 1, "disagree": 0}, "mean_difference": 3.95, "mean_absolute_difference_as_percent_of_the_mean_size": 4.8, "mean_absolute_difference_in_changes_between_members_as_percent_of_their_mean_size": 16.0}, "r²SCAN-D4 against ωB97M-V": {"on_each_member's_sign": {"agree": 2, "disagree": 0}, "on_each_pair's_order": {"agree": 1, "disagree": 0}, "mean_difference": -1.3, "mean_absolute_difference_as_percent_of_the_mean_size": 1.6, "mean_absolute_difference_in_changes_between_members_as_percent_of_their_mean_size": 6.9}, "LC-ωPBE-D3(BJ) against ωB97M-V": {"on_each_member's_sign": {"agree": 2, "disagree": 0}, "on_each_pair's_order": {"agree": 1, "disagree": 0}, "mean_difference": 17.8, "mean_absolute_difference_as_percent_of_the_mean_size": 21.8, "mean_absolute_difference_in_changes_between_members_as_percent_of_their_mean_size": 15.4}, "CCSD(T) against ωB97M-V": {"on_each_member's_sign": {"agree": 2, "disagree": 0}, "on_each_pair's_order": {"agree": 1, "disagree": 0}, "mean_difference": 11.0, "mean_absolute_difference_as_percent_of_the_mean_size": 13.5, "mean_absolute_difference_in_changes_between_members_as_percent_of_their_mean_size": 2.2}, "ωB97M-V in C-PCM against ωB97M-V": {"on_each_member's_sign": {"agree": 2, "disagree": 0}, "on_each_pair's_order": {"agree": 1, "disagree": 0}, "mean_difference": 8.1, "mean_absolute_difference_as_percent_of_the_mean_size": 9.9, "mean_absolute_difference_in_changes_between_members_as_percent_of_their_mean_size": 4.4}}}, {"quantity": "the path's highest free energy above the separate reactants at 25 °C, in kJ/mol", "methods_and_checks": ["Each cluster is a free molecule, whose name gives the bond that breaks after a dash, or as atoms 1 and 2 of its SMILES, and one step's rate isn't a film's etch rate. The functionals' values are def2-TZVPD single points by PySCF 2.15.1, in SMD water unless another continuum is named, on B3LYP-D4's structures, which a learned potential proposed, and with B3LYP-D4's vibrations. Any CCSD(T) is Psi4 1.11's DLPNO, with MP2's correction to the basis limit and ωB97M-V's solvation. The separate reactants are the cluster alone, and the etchant with its waters, each at 1 mol/L but for water, which is pure. Every method's barrier is along the path whose top is the lowest found by ωB97M-V, though it may start from a minimum beside that path, and every method's highest free energy is on that same path, which needn't be the lowest by the other methods. These calculations missed their check against measurements. ωB97M-V's barriers are 13 kJ/mol (17%) off on average for molecules in water, and order 49 of 53 clearly different pairs rightly, but its differences are about as far off as the measured ones are large. Against films' etch rates it's 27 kJ/mol (30%) off for Si, Ge and their compounds, and 44 (54%) too low for metals' oxides. It orders only 24 of 35 clear pairs of films rightly, and wrongly makes nitride faster than silica in dilute HF, and Ge slower than Si in H₂O₂."], "members": [{"member": "SiH₃–SiH₃", "ωB97M-V": 97.9, "PBE0-D3(BJ)": 104.4, "r²SCAN-D4": 97.7, "LC-ωPBE-D3(BJ)": 113.3, "CCSD(T)": 109.3, "ωB97M-V in C-PCM": 106.7}, {"member": "Si(OH)₃–SiH₃", "ωB97M-V": 66.0, "PBE0-D3(BJ)": 67.4, "r²SCAN-D4": 63.6, "LC-ωPBE-D3(BJ)": 86.3, "CCSD(T)": 76.7, "ωB97M-V in C-PCM": 73.4}], "agreement": {"margin": 4.0, "all methods": {"on_each_member's_sign": {"agree": 2, "disagree": 0}, "on_each_pair's_order": {"agree": 1, "disagree": 0}}, "PBE0-D3(BJ) against ωB97M-V": {"on_each_member's_sign": {"agree": 2, "disagree": 0}, "on_each_pair's_order": {"agree": 1, "disagree": 0}, "mean_difference": 3.95, "mean_absolute_difference_as_percent_of_the_mean_size": 4.8, "mean_absolute_difference_in_changes_between_members_as_percent_of_their_mean_size": 16.0}, "r²SCAN-D4 against ωB97M-V": {"on_each_member's_sign": {"agree": 2, "disagree": 0}, "on_each_pair's_order": {"agree": 1, "disagree": 0}, "mean_difference": -1.3, "mean_absolute_difference_as_percent_of_the_mean_size": 1.6, "mean_absolute_difference_in_changes_between_members_as_percent_of_their_mean_size": 6.9}, "LC-ωPBE-D3(BJ) against ωB97M-V": {"on_each_member's_sign": {"agree": 2, "disagree": 0}, "on_each_pair's_order": {"agree": 1, "disagree": 0}, "mean_difference": 17.8, "mean_absolute_difference_as_percent_of_the_mean_size": 21.8, "mean_absolute_difference_in_changes_between_members_as_percent_of_their_mean_size": 15.4}, "CCSD(T) against ωB97M-V": {"on_each_member's_sign": {"agree": 2, "disagree": 0}, "on_each_pair's_order": {"agree": 1, "disagree": 0}, "mean_difference": 11.0, "mean_absolute_difference_as_percent_of_the_mean_size": 13.5, "mean_absolute_difference_in_changes_between_members_as_percent_of_their_mean_size": 2.2}, "ωB97M-V in C-PCM against ωB97M-V": {"on_each_member's_sign": {"agree": 2, "disagree": 0}, "on_each_pair's_order": {"agree": 1, "disagree": 0}, "mean_difference": 8.1, "mean_absolute_difference_as_percent_of_the_mean_size": 9.9, "mean_absolute_difference_in_changes_between_members_as_percent_of_their_mean_size": 4.4}}}, {"quantity": "the free energy of the whole reaction with the neutral reagent, between separate molecules with no explicit water at 25 °C, in kJ/mol", "methods_and_checks": ["Each cluster is a free molecule, whose name gives the bond that breaks after a dash, or as atoms 1 and 2 of its SMILES, and one step's rate isn't a film's etch rate. The functionals' values are def2-TZVPD single points by PySCF 2.15.1, in SMD water unless another continuum is named, on B3LYP-D4's structures, which a learned potential proposed, and with B3LYP-D4's vibrations. Any CCSD(T) is Psi4 1.11's DLPNO, with MP2's correction to the basis limit and ωB97M-V's solvation. The separate reactants are the cluster alone, and the etchant with its waters, each at 1 mol/L but for water, which is pure.", "Against eight measured equilibria, ωB97M-V's net reactions are 28 kJ/mol (109%) too favourable for the four in which HF replaces a borate's OH, and 6 (47%) off on average for the rest.", "Against the NBS tables (Wagman et al., J. Phys. Chem. Ref. Data 11, Suppl. 2, 1982), ωB97M-V in SMD hydrates a lone HF 14 kJ/mol (43%) too weakly, and a water 4 kJ/mol (16%) too strongly, which by itself makes the side with HF too high."], "members": [{"member": "SiH₃–SiH₃", "ωB97M-V": -116.2, "PBE0-D3(BJ)": -93.1, "r²SCAN-D4": -108.8, "LC-ωPBE-D3(BJ)": -101.3, "CCSD(T)": -111.1, "ωB97M-V in C-PCM": -117.5}, {"member": "Si(OH)₃–SiH₃", "ωB97M-V": -163.8, "PBE0-D3(BJ)": -142.8, "r²SCAN-D4": -160.7, "LC-ωPBE-D3(BJ)": -148.9, "CCSD(T)": -160.9, "ωB97M-V in C-PCM": -165.5}], "agreement": {"margin": 4.0, "all methods": {"on_each_member's_sign": {"agree": 2, "disagree": 0}, "on_each_pair's_order": {"agree": 1, "disagree": 0}}, "PBE0-D3(BJ) against ωB97M-V": {"on_each_member's_sign": {"agree": 2, "disagree": 0}, "on_each_pair's_order": {"agree": 1, "disagree": 0}, "mean_difference": 22.1, "mean_absolute_difference_as_percent_of_the_mean_size": 15.8, "mean_absolute_difference_in_changes_between_members_as_percent_of_their_mean_size": 4.4}, "r²SCAN-D4 against ωB97M-V": {"on_each_member's_sign": {"agree": 2, "disagree": 0}, "on_each_pair's_order": {"agree": 1, "disagree": 0}, "mean_difference": 5.25, "mean_absolute_difference_as_percent_of_the_mean_size": 3.8, "mean_absolute_difference_in_changes_between_members_as_percent_of_their_mean_size": 9.0}, "LC-ωPBE-D3(BJ) against ωB97M-V": {"on_each_member's_sign": {"agree": 2, "disagree": 0}, "on_each_pair's_order": {"agree": 1, "disagree": 0}, "mean_difference": 14.9, "mean_absolute_difference_as_percent_of_the_mean_size": 10.6, "mean_absolute_difference_in_changes_between_members_as_percent_of_their_mean_size": 0.0}, "CCSD(T) against ωB97M-V": {"on_each_member's_sign": {"agree": 2, "disagree": 0}, "on_each_pair's_order": {"agree": 1, "disagree": 0}, "mean_difference": 4.0, "mean_absolute_difference_as_percent_of_the_mean_size": 2.9, "mean_absolute_difference_in_changes_between_members_as_percent_of_their_mean_size": 4.6}, "ωB97M-V in C-PCM against ωB97M-V": {"on_each_member's_sign": {"agree": 2, "disagree": 0}, "on_each_pair's_order": {"agree": 1, "disagree": 0}, "mean_difference": -1.5, "mean_absolute_difference_as_percent_of_the_mean_size": 1.1, "mean_absolute_difference_in_changes_between_members_as_percent_of_their_mean_size": 0.8}}}]}